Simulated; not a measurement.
{"what": "the Al 2p, N 1s and O 1s XPS lines at a defect", "defect": "Al in place of Ti", "place": "0.9 Å from the electrode's outer plane at interface 1", "stack": "amorphous HfO₂ between TiN(001) electrodes with 5.2 more O per nm²", "series": ["XPS lines: The electrode's outermost Ti site at interface 1, in a stack of amorphous HfO₂ between TiN(001) electrodes with 5.2 more O per nm², by what takes it"], "model": "The clean cell has 301 atoms and an area of 116 Å², with sides of 10.8 and 10.8 Å. It repeats the electrode and the oxide with no vacuum, so it's a shorted capacitor with two interfaces, whose outer planes of metal are 20.0 Å apart. The electrode is 5 atomic planes of rock-salt TiN(001). It has r²SCAN's lattice. The oxide has 6 O atoms beyond its formula for each interface. So thin a glass lies partly in layers along the electrodes. In r²SCAN this glass's bands lie about 0.3 eV higher in its middle than near its faces, which a charged defect feels. The learned potential PET-MAD melted the oxide and cooled it over 19 ps to its bulk's density, with springs that kept the electrode whole and the layers from mixing. r²SCAN took the lowest of 3 such stacks, tried 14 local disturbances on it (none of the last round lowered it by over 0.06 eV), and relaxed its atoms and period. It is one model, and a real interface has many structures. A barrier comes from a straight line through the oxide's inner potentials, extended towards the metal, though in a glass they can bend. ", "method": "XPS binding energies by ΔSCF in VASP 6.6.1, with plane waves to 420 eV and PAW potentials, in the meta-GGA r²SCAN, the meta-GGA LAK and the GGA PBEsol, each self-consistent. A binding energy is the total energy with one core electron taken from one atom, less the ground state's, with the atoms held. The valence electrons relax about the hole. The hole is spherical and has no spin, and the other core electrons are frozen, so there are no multiplets, spin–orbit splittings, satellites or widths. The structures were relaxed beforehand in our DFT code's r²SCAN. The runs have the one k-point (¼, ¼, 0), 0.2 eV of Gaussian smearing and no spin. The electron goes to the Fermi level, so the cell stays neutral. The hole's periodic images are removed by this study's own model of a Gaussian charge between grounded plates, with the oxide's calculated optical permittivity. The metal's electrons screen the hole, partly on its own atom, whose gain is counted in the bands within about 1 eV of the Fermi level. Holes are made only in the metal and within about 5.5 Å of it, since in so small a cell a further one and its images can pull the oxide's conduction band down to the Fermi level. The defect has the lowest form that a search found near its site, from starts that were built by rule or proposed by learned potentials. It's named as it was built, and its bonds show what it became. Only a few of the added and near atoms have a hole. Most near ones were picked for a bond to an added atom or for the largest change of their potential in our DFT code, so they aren't typical. The Fermi level sets its charge. Its own images are removed by that model too, with the static permittivity and a charge that is fitted to the far atoms' levels. The PAW files are Al_GW, Hf_sv_GW, N, O and Ti_sv. Where mixing didn't settle, a run went on by direct minimisation, and any error from FEXCP is that first try's.", "known_errors": "Against measurements, this study's HSE06 values (r²SCAN's at metals) were off on average by 0.32 eV (28.4%) in 55 shifts of atoms at interfaces or defects (with the right sign in 50 of the 51 of 0.3 eV or more), 0.33 eV (12.1%) in 16 shifts between layers (with the right sign in 16 of the 16 of 0.3 eV or more) and 0.42 eV (42% of a typical shift of 1 eV) in 38 lines counted from another element's or from a metal's Fermi level. Our marks are 25% with nine right signs in ten for each of the first two groups, and 0.5 eV for the third. By those, the first misses. Without GeO₂'s values, whose miss led us to change Ge's PAW file, the first group was 0.29 eV (26.6%) off, and the first misses. 49 more measured values have no calculated one. A measured peak's assignment to a bonding is itself often inferred, and some were measured on another shell, as Ga's and Ge's 3d. Of the shifts in the first two groups, O's 12 were 0.50 eV (32.1%) off. As a test of the frozen core, HSE06's shifts between gas molecules were set against all-electron ΔSCF in PySCF: Al 2p was, on average over 2 shifts, 0.15 eV (12%) off; N 1s was, on average over 5 shifts, 0.07 eV (2%) off; O 1s was, on average over 15 shifts, 0.02 eV (1%) off. The oxide's binding energies include this model's interface dipole, and are probably too high: against 18 measurements, such stacks' barriers for electrons in our DFT code's HSE06 were 0.8 eV off on average (25%) with oxidised interfaces and 1.3 eV (42%) with stoichiometric ones, mostly too low. In r²SCAN, in two stacks on Ru, a 4 × 4 mesh of k-points lowered the metal's line by 0.12 to 0.13 eV, which can be most of a metal atom's shift, and six of the oxide's by up to 0.06 eV (6% of a shift of 1 eV). In four stacks, twice the area moved eight of the oxide's lines by −0.07 to +0.12 eV. It raised most those whose hole draws part of an electron into the oxide, as happens where the barrier is low. ", "notes": ["With the defect, Al302 lies 1.5 Å from the site of Ti117, on which it was put; 13 bonds beyond the defect's own atoms have formed or broken, so the changes include a rearrangement of the stack.", "In r²SCAN this glass's bands lie about 0.3 eV higher in its middle than near its faces, which a charged defect feels. "], "conventions": "A shift is positive where the binding energy is higher, and counts from a layer's mean line in the clean stack: N 1s from that of the electrode and O 1s from that of the amorphous HfO₂. A mean line is that of the layer's regular inner atoms, with their mean initial state and the mean screening of up to three of them. In the oxide they are those 3 to 5.5 Å from the metal, which screens them more than it would a thick film, and so unevenly that this zero is uncertain by a few tenths of an eV. A shift's initial-state part is that of the core's Kohn–Sham level in the ground state, and its final-state part is the rest, which comes from how the hole is screened. Each binding energy is calculated as a difference from the same line in a gas, and put on an absolute scale by the measured Al 2p at 79.33 eV in Al(C₅H₇O₂)₃ (as given in Schaaf, Lawrence Berkeley Laboratory preprint LBL-4176, 1975, on an old scale that is probably about 0.2 eV low), N 1s at 405.56 eV in NH₃ (as given in Huang, J. Chem. Theory Comput., 20, 7990, 2024) and O 1s at 539.9 eV in H₂O (as given in Huang, J. Chem. Theory Comput., 20, 7990, 2024). A shift uses no measured value. Bader charges are our DFT code's, in r²SCAN, without the hole. Atoms keep their numbers in the clean stack. A depth counts from the plane that divides two layers, which an interface's own atoms can lie on either side of. Added atoms follow the last. A change is an atom's binding energy with the defect, less its own in the clean stack. Places in Å count from the defect's centre, with z across the layers.", "mean_lines_of_the_clean_stack": [{"line": "N 1s", "layer": "electrode", "inner_atoms": 13, "of_which_a_hole_counts_in_the_mean": 1, "shift_eV": "the zero", "N 1s binding energy from the Fermi level, eV": {"r²SCAN": 397.29, "LAK": 397.24, "PBEsol": 397.5}, "standard_deviation_of_their_initial_state_shifts_in_PBEsol_eV": 0.02}, {"line": "O 1s", "layer": "amorphous HfO₂", "inner_atoms": 31, "of_which_a_hole_counts_in_the_mean": 3, "shift_eV": "the zero", "O 1s binding energy from the Fermi level, eV": {"r²SCAN": 530.04, "LAK": 530.01, "PBEsol": 530.18}, "standard_deviation_of_their_initial_state_shifts_in_PBEsol_eV": 0.27, "part of the line that is screening by the other layers, in the continuum model, eV": -0.31}], "the_same_atoms_in_the_clean_stack": [{"atom": "N113", "place": "in the electrode's outer plane at interface 1", "bonds_angstrom": {"Ti95": 2.051, "Ti125": 2.118, "Ti118": 2.119, "Ti124": 2.151, "Ti117": 2.152}, "bader_charge": -1.66, "N 1s shift, eV": {"r²SCAN": -0.99, "LAK": -1.02, "PBEsol": -0.94}, "parts_of_PBEsol's_shift_eV": {"initial_state": -0.85, "final_state": -0.09}, "N 1s binding energy from the Fermi level, eV": {"r²SCAN": 396.3, "LAK": 396.22, "PBEsol": 396.55}}, {"atom": "O223", "place": "2.0 Å into the amorphous HfO₂ from the electrode's outer plane at interface 1", "bonds_angstrom": {"Ti117": 1.729, "Hf160": 2.11}, "bond_angles_degrees": [128], "bader_charge": -1.12, "O 1s shift, eV": {"r²SCAN": -0.62, "LAK": -0.59, "PBEsol": -0.62}, "parts_of_PBEsol's_shift_eV": {"initial_state": 0.11, "final_state": -0.73}, "O 1s binding energy from the Fermi level, eV": {"r²SCAN": 529.41, "LAK": 529.42, "PBEsol": 529.56}, "its_gain_of_electrons_with_the_hole_in_r²SCAN": 0.0}], "with_the_defect": [{"place": "0.9 Å outside the electrode's outer plane at interface 1", "new_bonds_angstrom": {"N112–Al302": 1.9, "N113–Al302": 1.86, "Ti124–O188": 2.09, "Ti124–O192": 2.1, "Ti124–O216": 1.92, "Ti124–O287": 1.98, "O132–Al302": 1.81, "Hf176–O223": 2.16, "Hf176–O292": 2.18, "O223–Al302": 1.77}, "broken_bonds_angstrom": {"N90–Ti124": 4.66, "N112–Ti124": 4.65, "N113–Ti124": 3.64, "N120–Ti124": 3.68, "Hf164–O192": 3.19, "Hf176–O216": 3.1, "Hf211–O253": 2.83}, "atoms_with_a_hole": [{"atom": "Al302", "which": "added", "place": "0.9 Å outside the electrode's outer plane at interface 1", "bonds_angstrom": {"O223": 1.775, "O132": 1.806, "N113": 1.861, "N112": 1.902}, "bader_charge": 2.54, "Al 2p binding energy from the Fermi level, eV": {"r²SCAN": 73.48, "LAK": 73.49, "PBEsol": 73.5}}, {"atom": "N113", "which": "bonded to the added Al", "place": "in the electrode's outer plane at interface 1", "bonds_angstrom": {"Al302": 1.861, "Ti95": 1.971, "Ti125": 2.028, "Ti118": 2.033}, "bader_charge": -1.78, "N 1s shift, eV": {"r²SCAN": -1.46, "LAK": -1.48, "PBEsol": -1.46}, "parts_of_PBEsol's_shift_eV": {"initial_state": -1.57, "final_state": 0.11}, "N 1s binding energy from the Fermi level, eV": {"r²SCAN": 395.83, "LAK": 395.76, "PBEsol": 396.04}, "change_eV": {"r²SCAN": -0.47, "LAK": -0.46, "PBEsol": -0.51}, "parts_of_PBEsol's_change_eV": {"initial_state": -0.71, "final_state": 0.2}}, {"atom": "O223", "which": "bonded to the added Al", "place": "2.1 Å into the amorphous HfO₂ from the electrode's outer plane at interface 1", "bonds_angstrom": {"Al302": 1.775, "Hf160": 2.123, "Hf176": 2.164}, "bond_angles_degrees": [98, 100, 146], "bader_charge": -1.49, "O 1s shift, eV": {"r²SCAN": 0.03, "LAK": 0.08, "PBEsol": -0.04}, "parts_of_PBEsol's_shift_eV": {"initial_state": -0.16, "final_state": 0.12}, "O 1s binding energy from the Fermi level, eV": {"r²SCAN": 530.07, "LAK": 530.09, "PBEsol": 530.14}, "its_gain_of_electrons_with_the_hole_in_r²SCAN": 0.0, "change_eV": {"r²SCAN": 0.65, "LAK": 0.67, "PBEsol": 0.59}, "parts_of_PBEsol's_change_eV": {"initial_state": -0.27, "final_state": 0.86}}], "near_atoms_angstrom": {"Al302": [0.0, 0.0, 0.0], "O223": [0.48, 1.13, 1.29], "O132": [-0.88, -1.0, 1.22], "N113": [-1.33, 0.79, -1.03], "N112": [1.36, -0.96, -0.91], "Hf176": [-0.38, 0.06, 2.96], "Ti95": [-1.16, 0.67, -2.99], "Ti118": [-1.55, 2.81, -0.86], "Ti94": [1.24, -0.9, -2.95], "N83": [0.86, 1.11, -3.1], "Ti125": [-3.29, 0.29, -0.9], "Ti116": [3.36, -0.42, -0.69], "Ti124": [-2.74, -1.78, 1.13], "O282": [-1.58, 2.9, 1.02], "N90": [-0.8, -1.36, -3.09], "N107": [0.4, 3.28, -1.06], "Ti123": [1.6, -2.97, -0.81]}, "PBEsol's initial-state changes of the near atoms' lines, with no hole, eV": {"O223 1s": -0.27, "O132 1s": 0.12, "N113 1s": -0.71, "N112 1s": -0.56, "Hf176 4f": 0.26, "Ti95 2p": -0.02, "Ti118 2p": -0.08, "Ti94 2p": 0.1, "N83 1s": -0.26, "Ti125 2p": -0.08, "Ti116 2p": 0.12, "Ti124 2p": 0.84, "O282 1s": -0.03, "N90 1s": -0.3, "N107 1s": -0.36, "Ti123 2p": 0.16}}], "agreement_of_the_functionals_on_the_changes": {"margin": 0.1, "all methods": {"on_each_atom's_sign": {"agree": 2, "disagree": 0}, "on_each_pair's_order": {"agree": 1, "disagree": 0}}, "LAK against r²SCAN": {"on_each_atom's_sign": {"agree": 2, "disagree": 0}, "on_each_pair's_order": {"agree": 1, "disagree": 0}, "mean_difference": 0.015, "mean_absolute_difference_as_percent_of_the_mean_size": 2.7, "mean_absolute_difference_in_changes_between_atoms_as_percent_of_their_mean_size": 0.9}, "PBEsol against r²SCAN": {"on_each_atom's_sign": {"agree": 2, "disagree": 0}, "on_each_pair's_order": {"agree": 1, "disagree": 0}, "mean_difference": -0.05, "mean_absolute_difference_as_percent_of_the_mean_size": 8.9, "mean_absolute_difference_in_changes_between_atoms_as_percent_of_their_mean_size": 1.8}}, "median minutes for one hole on 32 CPUs, with each functional starting from the last one's orbitals": {"PBEsol": 14.7, "r²SCAN": 9.6, "LAK": 8.6}, "run_times": ["single points of the ground state in VASP, in PBEsol, then r²SCAN, then LAK, 2 runs (301 atoms): 1,623 to 3,814 s each on 32 vCPUs (AMD EPYC).", "single points with a core hole in VASP, in PBEsol, then r²SCAN, then LAK, 9 runs (301 atoms): 1,590 to 2,604 s each on 32 vCPUs (AMD EPYC)."]}